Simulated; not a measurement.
{"formula": "MgHgSi2As4", "space_group": "I-4", "property": "effective masses", "method": {"name": "r²SCAN without spin–orbit coupling or phonons, as the bare bands' conductivity masses, averaged over each edge's carriers at 300 K", "program": "The DFT code and BoltzTraP2 26.3.1", "known_error": "In our tests against HSE06 with spin–orbit coupling, r²SCAN's mean masses were 8% off for the electrons of 12 semiconductors and 13% off for the holes of nine, which were mostly too light."}, "notes": ["A carrier's mass is the harmonic mean over directions.", "The distance to the next band is the least at one k-point, among the states within 0.1 eV of the edge.", "Spin–orbit coupling on its heavy atoms can change the masses markedly."], "caution": "The crystal's structure or ground state is in some doubt; see the notes after the results.", "values": {"electron_mass_mₑ": 0.12, "electron_masses_by_direction_mₑ": {"in the ab plane": 0.099, "along c": 0.19}, "electron_density_of_states_mass_mₑ": 0.11, "effective_density_of_conduction_states_at_300_K_per_cm3": 9.5e+17, "conduction_bottom_at": "Γ", "distance_to_the_next_conduction_band_eV": 0.52, "hole_mass_mₑ": 0.5, "hole_masses_by_direction_mₑ": {"in the ab plane": 0.56, "along c": 0.41}, "hole_density_of_states_mass_mₑ": 0.64, "effective_density_of_valence_states_at_300_K_per_cm3": 1.3e+19, "valence_top_at": "Γ", "distance_to_the_next_valence_band_eV": 0.09}, "structure": {"cell": {"a": 5.9, "c": 10.879}, "sites": [["Mg", "2a", 0, 0, 0], ["Hg", "2c", 0, 0.5, 0.25], ["Si", "2b", 0, 0, 0.5], ["Si", "2d", 0, 0.5, 0.75], ["As", "8g", 0.2116, 0.2543, 0.6225]], "relaxed_in": "r²SCAN", "starting_structure": "a calculated one from the Open Quantum Materials Database"}, "ground_state": {"method": "r²SCAN", "program": "dft", "energy_above_hull_meV_per_atom": 17, "magnetic_order": "none"}, "notes_on_the_results": {"notes": ["The remaining notes are on the crystal's structure and ground state.", "Without spin–orbit coupling, a narrow gap in r²SCAN of a compound of Sb, Te, Hg or Tl can be too wide as well as too narrow."]}, "run_times": {"this_property": ["r²SCAN single point with band energies (8 atoms, 4×4×4 k-mesh, bands at 48 k-points): 15 s on 4 vCPUs (AMD EPYC).", "r²SCAN single point with band energies, 5 runs (8 atoms, 4×4×4 k-mesh): from 11 s (bands at 283 k-points) to 12 s (bands at 258 k-points) on 16 vCPUs (AMD EPYC), summing to 56 s.", "BoltzTraP2, band interpolation and Boltzmann transport (8 atoms, 4 bands, 815 irreducible k-points): 32 s on 4 vCPUs (AMD EPYC).", "Together these used 18 vCPU-minutes."]}}